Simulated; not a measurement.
{"formula": "Cr3Ir", "space_group": "Pm-3n", "property": "relaxed structure and ground state", "method": {"name": "vdW-DF-cx", "program": "VASP 6.6.1", "in_general": "The crystal is relaxed with density functional theory in VASP, a plane-wave PAW code, using vdW-DF-cx, a nonlocal van der Waals functional, with spin. DFT starts from a learned potential's guess (PET-MAD or PET-OMat) where that lies near the starting structure, and from the starting structure too where the guess goes far. A few collinear magnetic orders are tried wherever a moment survives, and the relaxation keeps the starting symmetry unless such an order lowers it. All this is at 0 K, for perfectly ordered crystals, without zero-point energy, spin–orbit coupling or a Hubbard U. VASP gives the energies, forces and stresses, and our own optimiser moves the atoms and the cell, with the stress corrected for the finite cutoff.", "caveats": ["This functional's exchange is a GGA's, which makes a magnetic insulator's gap far too narrow, or closes it. In our test rev-vdW-DF2 gave NiCl₂ 1.0 eV, where HSE06 gave 4.2."]}, "notes": ["This functional's exchange is a GGA's, which makes a magnetic insulator's gap far too narrow, or closes it. In our test rev-vdW-DF2 gave NiCl₂ 1.0 eV, where HSE06 gave 4.2."], "structure": {"cell": {"a": 4.61}, "sites": [["Cr", "6c", 0.25, 0, 0.5], ["Ir", "2a", 0, 0, 0]], "relaxed_in": "vdW-DF-cx", "starting_structure": "a measured one from the Crystallography Open Database", "before_relaxation": {"space_group": "Pm-3n", "cell": {"a": 4.685}, "sites": [["Cr", "6c", 0.25, 0, 0.5], ["Ir", "2a", 0, 0, 0]]}}, "values": {"volume_Å3_per_atom": 12.25, "density_g_per_cm3": 11.8, "formation_energy_eV_per_atom": -0.063, "band_gap_eV": 0.0, "magnetic_order": "antiferromagnetic", "net_spin_moment_μB_per_formula_unit": 0.0, "largest_atomic_spin_moment_μB": 0.69}, "measured": ["Measured at an unlisted temperature: a = 4.685 Å (Flükiger et al., Journal of Physics and Chemistry of Solids 32, 459, 1971; COD 1524369). The relaxed volume is 4.7% smaller."], "notes_on_the_results": {"notes": ["Relaxed Cr₃Ir: space group Pm-3n, 8 atoms in the primitive cell, 12.25 Å³ per atom, 11.80 g/cm³", "Neighbours: Cr has 10 Cr (2 at 2.31 and 8 at 2.82 Å) and 4 Ir at 2.58 Å. Ir has 12 Cr at 2.58 Å [icosahedron]. The shortest Ir–Ir distance is 3.99 Å.", "Formation energy: −0.063 eV per atom, from antiferromagnetic bcc Cr (space group Im-3m) and fcc Ir (space group Fm-3m).", "Magnetism: undecided, since the lowest states are too close to rank with confidence. The results here are for one of them, which is antiferromagnetic, with no net moment. Spins are opposed in all of the Cr–Cr pairs at 2.31 Å and in half at 2.82 Å. The spins form alternating (111) layers, 1.3 Å apart. The moments within atomic spheres, whose radii are about 0.4 of each atom's shortest bond and so grow with it, are Cr ±0.69 μB. DFT often gives a metal weak moments that the real one lacks, so these may not be real.", "This is the lowest state found from 18 collinear starts. On the structure relaxed from parallel spins, rougher runs with fewer k-points give the states these energies in meV per Cr, by the share of Cr–Cr pairs that are opposed: no moments, 0; all at 2.30 Å (0.3 μB on only 1/3 of the Cr), +0.4; this order (all at 2.30 Å and half at 2.82 Å), +0.4; 2/3 at 2.30 Å and 1/3 at 2.82 Å (0.2 to 0.6 μB on Cr), +2.2. With each relaxed and with the full k-points, this state lies 1.6 meV per Cr below the state without moments.", "This order strains the crystal by up to 0.5%, which is averaged out in the structure above.", "Band gap (vdW-DF-cx): none, so it is a metal. The density of states at the Fermi level, averaged over about 0.1 eV, is 1.27 per eV per atom."]}, "run_times": {"this_calculation": ["VASP, vdW-DF-cx single point, 15 runs (8 atoms): from 29 s (256 k-points, light settings) to 6.7 min (256 k-points, spin-polarised, light settings) on 16 vCPUs, summing to 42 min.", "VASP, vdW-DF-cx single point, 7 runs (16 atoms, 128 k-points, spin-polarised, light settings): 4.8 to 11 min each on 32 vCPUs, summing to 47 min.", "The learned potential PET-OMat, finite-difference Hessian to precondition DFT's relaxation, 9 runs (8 atoms): 6 to 8 s each on 4 vCPUs (Intel Xeon), summing to 64 s.", "VASP, vdW-DF-cx relaxation, 9 runs (8 atoms): from 1.9 min (256 k-points, 3 steps) to 26 min (256 k-points, spin-polarised, 5 steps) on 16 vCPUs (AMD EPYC), summing to 1.7 h.", "VASP, vdW-DF-cx single point with band energies, 2 runs (8 atoms, 500 k-points, bands at 125 k-points, spin-polarised): 9.2 to 9.6 min each on 16 vCPUs (AMD EPYC).", "Together these used 69 vCPU-hours."]}}